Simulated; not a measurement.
{"formula": "MgSnVF6", "space_group": "P-31c", "property": "shifts of the vibrations at Γ with pressure", "method": {"name": "harmonic modes at Γ, from force constants by displacements in r²SCAN+U, in cells with 2% less and more volume, with the shape and atoms relaxed, in the same magnetic order", "program": "The DFT code, with our own scripts for the modes and their slopes", "known_error": "We haven't tested a magnet's slopes against measurement, but in 14 insulators without moments, half of 62 measured slopes, all under 10 cm⁻¹ per GPa, were met within 0.4."}, "notes": ["A Grüneisen parameter is −d ln ν/d ln V, and a slope is that times the frequency over the bulk modulus, both at zero pressure and 0 K.", "In our tests, two codes' Grüneisen parameters differed by up to 0.15 for lines above 170 cm⁻¹, and mostly by up to 0.4 for those from 90 to 150, and none under 90 was compared. For a line near 90 cm⁻¹ that pressure softens fast, they were −5.9 and −4.4.", "Polar modes are taken at their transverse frequencies.", "The values leave out spin–orbit coupling.", "The remaining notes are on the crystal's structure and ground state.", "In our tests on five chlorides and bromides, the gap in r²SCAN with a U was up to 1.5 eV too narrow. We have tested no fluoride, whose gap may be several eV too narrow.", "r²SCAN+U can choose the wrong magnetic order, or give one to a crystal that really has none."], "caution": "Some of these results are doubtful; see the notes after them.", "structure": {"cell": {"a": 5.38, "c": 10.131}, "sites": [["Mg", "2c", "1/3", "2/3", 0.25], ["Sn", "2b", 0, 0, 0], ["V", "2d", "2/3", "1/3", 0.25], ["F", "12i", 0.0132, 0.3668, 0.1429]], "relaxed_in": "r²SCAN+U (U = 1 eV on V)", "starting_structure": "a calculated one from the Alexandria database"}, "values": {"highest_mode_slope_cm-1_per_GPa": 5.9, "highest_mode_gruneisen_parameter": 0.81, "least_gruneisen_parameter_of_modes_from_50_cm-1": -9.6, "modes": [{"frequency_cm-1": 76, "symmetry": "A2u", "allowed_in": "infrared", "gruneisen_parameter": -9.6, "slope_cm-1_per_GPa": -10.3, "kinetic_energy_and_motion": "F 90%"}, {"frequency_cm-1": 80, "symmetry": "Eu", "allowed_in": "infrared", "gruneisen_parameter": 2.0, "slope_cm-1_per_GPa": 2.3, "kinetic_energy_and_motion": "Sn 96%"}, {"frequency_cm-1": 85, "symmetry": "Eg", "allowed_in": "Raman", "gruneisen_parameter": 2.1, "slope_cm-1_per_GPa": 2.6, "kinetic_energy_and_motion": "F 60%, V 28%"}, {"frequency_cm-1": 96, "symmetry": "A2g", "allowed_in": "neither Raman nor infrared", "gruneisen_parameter": -0.5, "slope_cm-1_per_GPa": -0.6, "kinetic_energy_and_motion": "F 72%, V 19%"}, {"frequency_cm-1": 106, "symmetry": "Eu", "allowed_in": "infrared", "gruneisen_parameter": 3.7, "slope_cm-1_per_GPa": 5.6, "kinetic_energy_and_motion": "Sn 59%, F 31%"}, {"frequency_cm-1": 114, "symmetry": "A2u", "allowed_in": "infrared", "gruneisen_parameter": 6.0, "slope_cm-1_per_GPa": 9.6, "kinetic_energy_and_motion": "Sn 48%, F 35%, V 16%"}, {"frequency_cm-1": 120, "symmetry": "Eu", "allowed_in": "infrared", "gruneisen_parameter": -1.6, "slope_cm-1_per_GPa": -2.7, "kinetic_energy_and_motion": "F 94%"}, {"frequency_cm-1": 135, "symmetry": "A1u", "allowed_in": "neither Raman nor infrared", "gruneisen_parameter": 0.1, "slope_cm-1_per_GPa": 0.2, "kinetic_energy_and_motion": "Sn 95%"}, {"frequency_cm-1": 140, "symmetry": "Eg", "allowed_in": "Raman", "gruneisen_parameter": -0.3, "slope_cm-1_per_GPa": -0.6, "kinetic_energy_and_motion": "F 98%"}, {"frequency_cm-1": 161, "symmetry": "A2g", "allowed_in": "neither Raman nor infrared", "gruneisen_parameter": -0.6, "slope_cm-1_per_GPa": -1.4, "kinetic_energy_and_motion": "V 48%, F 41%"}, {"frequency_cm-1": 164, "symmetry": "A1u", "allowed_in": "neither Raman nor infrared", "gruneisen_parameter": -1.7, "slope_cm-1_per_GPa": -3.9, "kinetic_energy_and_motion": "F 99%"}, {"frequency_cm-1": 194, "symmetry": "A2u", "allowed_in": "infrared", "gruneisen_parameter": 0.32, "slope_cm-1_per_GPa": 0.9, "kinetic_energy_and_motion": "F 43%, Mg 27%, V 27%"}, {"frequency_cm-1": 194, "symmetry": "Eu", "allowed_in": "infrared", "gruneisen_parameter": -0.03, "slope_cm-1_per_GPa": -0.1, "kinetic_energy_and_motion": "F 93%"}, {"frequency_cm-1": 210, "symmetry": "Eg", "allowed_in": "Raman", "gruneisen_parameter": -0.16, "slope_cm-1_per_GPa": -0.5, "kinetic_energy_and_motion": "F 89%"}, {"frequency_cm-1": 211, "symmetry": "A1g", "allowed_in": "Raman", "gruneisen_parameter": -0.02, "slope_cm-1_per_GPa": -0.1, "kinetic_energy_and_motion": "F 100%"}, {"frequency_cm-1": 229, "symmetry": "Eu", "allowed_in": "infrared", "gruneisen_parameter": 1.16, "slope_cm-1_per_GPa": 3.8, "kinetic_energy_and_motion": "F 90%"}, {"frequency_cm-1": 242, "symmetry": "A2g", "allowed_in": "neither Raman nor infrared", "gruneisen_parameter": 1.18, "slope_cm-1_per_GPa": 4.0, "kinetic_energy_and_motion": "F 69%, Mg 30%"}, {"frequency_cm-1": 273, "symmetry": "Eu", "allowed_in": "infrared", "gruneisen_parameter": 0.6, "slope_cm-1_per_GPa": 2.3, "kinetic_energy_and_motion": "F 75%, Mg 16%"}, {"frequency_cm-1": 285, "symmetry": "Eg", "allowed_in": "Raman", "gruneisen_parameter": 1.22, "slope_cm-1_per_GPa": 4.9, "kinetic_energy_and_motion": "F 89%"}, {"frequency_cm-1": 307, "symmetry": "Eg", "allowed_in": "Raman", "gruneisen_parameter": 1.05, "slope_cm-1_per_GPa": 4.5, "kinetic_energy_and_motion": "F 69%, Mg 18%"}, {"frequency_cm-1": 314, "symmetry": "Eu", "allowed_in": "infrared", "gruneisen_parameter": 1.25, "slope_cm-1_per_GPa": 5.5, "kinetic_energy_and_motion": "F 99%; stretches V–F"}, {"frequency_cm-1": 333, "symmetry": "Eg", "allowed_in": "Raman", "gruneisen_parameter": 1.34, "slope_cm-1_per_GPa": 6.3, "kinetic_energy_and_motion": "F 97%; stretches V–F"}, {"frequency_cm-1": 379, "symmetry": "A2g", "allowed_in": "neither Raman nor infrared", "gruneisen_parameter": 1.55, "slope_cm-1_per_GPa": 8.3, "kinetic_energy_and_motion": "F 66%, Mg 19%, V 16%; stretches Mg–F and V–F"}, {"frequency_cm-1": 379, "symmetry": "A2u", "allowed_in": "infrared", "gruneisen_parameter": 1.41, "slope_cm-1_per_GPa": 7.5, "kinetic_energy_and_motion": "F 69%, V 25%; stretches V–F"}, {"frequency_cm-1": 381, "symmetry": "Eu", "allowed_in": "infrared", "gruneisen_parameter": 1.25, "slope_cm-1_per_GPa": 6.7, "kinetic_energy_and_motion": "V 52%, F 47%; stretches V–F"}, {"frequency_cm-1": 386, "symmetry": "A2u", "allowed_in": "infrared", "gruneisen_parameter": 1.05, "slope_cm-1_per_GPa": 5.7, "kinetic_energy_and_motion": "Mg 58%, F 26%; stretches Mg–F"}, {"frequency_cm-1": 389, "symmetry": "A1g", "allowed_in": "Raman", "gruneisen_parameter": 0.9, "slope_cm-1_per_GPa": 5.0, "kinetic_energy_and_motion": "F 100%"}, {"frequency_cm-1": 392, "symmetry": "A1u", "allowed_in": "neither Raman nor infrared", "gruneisen_parameter": 0.94, "slope_cm-1_per_GPa": 5.2, "kinetic_energy_and_motion": "F 100%"}, {"frequency_cm-1": 395, "symmetry": "Eg", "allowed_in": "Raman", "gruneisen_parameter": 1.31, "slope_cm-1_per_GPa": 7.3, "kinetic_energy_and_motion": "F 58%, V 38%; stretches V–F"}, {"frequency_cm-1": 415, "symmetry": "Eu", "allowed_in": "infrared", "gruneisen_parameter": 1.45, "slope_cm-1_per_GPa": 8.5, "kinetic_energy_and_motion": "Mg 69%, F 31%; stretches Mg–F"}, {"frequency_cm-1": 425, "symmetry": "A1u", "allowed_in": "neither Raman nor infrared", "gruneisen_parameter": 1.12, "slope_cm-1_per_GPa": 6.7, "kinetic_energy_and_motion": "F 96%"}, {"frequency_cm-1": 431, "symmetry": "Eg", "allowed_in": "Raman", "gruneisen_parameter": 1.53, "slope_cm-1_per_GPa": 9.3, "kinetic_energy_and_motion": "Mg 57%, F 40%; stretches Mg–F"}, {"frequency_cm-1": 436, "symmetry": "A1g", "allowed_in": "Raman", "gruneisen_parameter": 1.18, "slope_cm-1_per_GPa": 7.3, "kinetic_energy_and_motion": "F 100%"}, {"frequency_cm-1": 515, "symmetry": "A2g", "allowed_in": "neither Raman nor infrared", "gruneisen_parameter": 0.81, "slope_cm-1_per_GPa": 5.9, "kinetic_energy_and_motion": "F 52%, Mg 31%, V 16%; stretches Mg–F and V–F"}], "bulk_modulus_GPa": 71, "percent_change_of_axes_for_1_percent_of_volume": {"a": 0.16, "c": 0.69}}, "ground_state": {"method": "r²SCAN+U", "program": "dft", "energy_above_hull_meV_per_atom": 86, "magnetic_order": "ferromagnetic", "kind_of_order_is_decided_in_this_method": false}, "notes_on_the_results": {"notes": ["Its harmonic spectrum, by frozen waves, has a mode of 26i cm⁻¹ at M, so the crystal may distort at 0 K, and all of this is for the undistorted structure.", "The remaining notes are on the crystal's structure and ground state.", "The magnetic order is undecided, since the lowest states are too close to rank with confidence.", "The gap depends on the order: in r²SCAN+U and on the same k-points, another state, with opposed spins and no net moment, has a gap that is 0.13 eV wider."]}, "run_times": {"this_property": ["r²SCAN+U relaxation in a fixed cell, 7 runs (18 atoms, 196 k-points, spin-polarised): from 14 s (1 step) to 26 s (4 steps) on 16 vCPUs (AMD EPYC), summing to 2.0 min.", "r²SCAN+U finite-difference Γ-point phonons with their ground state, 3 runs (18 atoms, 75 k-points, spin-polarised): 2.9 to 4.9 min each on 16 vCPUs (Intel Xeon), summing to 12 min.", "Together these used 3.8 vCPU-hours."]}}